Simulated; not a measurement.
{"material": "amorphous Ga₀.₆Zr₀.₄O₁.₇ on 4H-SiC", "family": "amorphous insulators on GaN and silicon carbide", "design": {"channel": "4H-SiC", "host": "Ga", "guest": "Zr", "share": 0.4, "nitrogen": 0}, "what": "one periodic stack of amorphous Ga₀.₆Zr₀.₄O₁.₇ and 4H-SiC(0001), with two interfaces", "formula": "Ga24Zr16C120H24O80Si120", "method": "Quenched from the melt with the learned potential PET-MAD, and partly relaxed in r²SCAN with the channel's inner planes held. The barriers use this stack's line-up, HSE06 edges for the channel, and dielectric-dependent PBE0 edges for the vibrating glass. The channel is two mirrored halves, whose backs are capped with hydrogen and face each other across a gap.", "check_against_measurements": {"summary": "Barriers for holes were compared with 18 photoemission values from three groups, mostly of simple oxides on GaN. A change of insulator within one group's values was 0.63 eV off, against 1.03 eV for predicting no change, but among the metal oxides alone it was hardly better than predicting no change. Barriers for electrons failed the same check (1.6 eV off, no better than no change), and oxynitrides, the interface's own dipole and the other properties are unchecked.", "properties": {"barrier for holes": {"bar": "missed, with an error in a change of 0.63 eV, where 0.5 was allowed and predicting no change gives 1.03", "least_change_taken_as_resolved": "0.65 eV"}}, "failed": {"barrier for electrons": "an error in a change of 1.63 eV, against a bar of 0.50 and 1.60 for predicting no change"}}, "known_limit": "Against 12 measured cases on GaN and SiC, ten of this method's conduction edges were within about 0.8 eV, as often high as low. MgO's was about 3 eV too low, and that of an oxide of Al and Ti 1.5 eV too high. So a change in the barrier for electrons between insulators was no better than predicting none.", "caveats": ["By our own rule, a cell is partly crystallised if its cations' strongest Bragg peak is over half a perfect crystal's. Glassy ones have 0.15 to 0.4 of it, and some lie between.", "The hybrid's gaps of these glasses can miss those of real films by about 2 eV either way. Silica's is 9.9 eV against a measured 8.9 (Afanas'ev and Stesmans, 2000), and MgO's barriers on GaN are 2.3 eV for holes and 0.1 for electrons, against a measured 1.2 and 2.8 (Supardan and colleagues, 2019)."], "quench_ps": 14.1, "partly_crystallised": false, "strongest_bragg_peak_of_the_cations": 0.468, "barriers_ev": {"electrons": 0.248, "holes": 1.902}, "r2scan_gap_at_one_k_point_ev": 2.713, "largest_force_left_ev_angstrom": 0.03, "structure_from_learned_potential": {"lattice_angstrom": [[9.228, 5.328, 0.0], [-9.228, 5.328, 0.0], [0.0, 0.0, 44.54]], "sites_fractional": [["Si", 0.0018, 0.5083, 0.6148], ["Si", 0.1639, 0.8405, 0.6153], ["Si", 0.9981, 0.0065, 0.6157], ["Si", 0.1692, 0.3444, 0.6156], ["Si", 0.3356, 0.6763, 0.6153], ["Si", 0.3325, 0.1732, 0.6148], ["Si", 0.5003, 0.5065, 0.6144], ["Si", 0.6665, 0.8427, 0.6163], ["Si", 0.5006, 0.0123, 0.6163], ["Si", 0.6679, 0.3397, 0.6147], ["Si", 0.8324, 0.6733, 0.6141], ["Si", 0.8331, 0.1767, 0.6141], ["C", 0.1679, 0.6744, 0.6015], ["C", 0.3311, 0.0056, 0.6013], ["C", 0.1658, 0.1736, 0.6019], ["C", 0.3354, 0.5086, 0.6008], ["C", 0.501, 0.8428, 0.6021], ["C", 0.5003, 0.3387, 0.6011], ["C", 0.6663, 0.6742, 0.6013], ["C", 0.8329, 0.0068, 0.6017], ["C", 0.6663, 0.1739, 0.6002], ["C", 0.8343, 0.5062, 0.601], ["C", 0.9983, 0.8397, 0.6007], ["C", 0.0026, 0.3419, 0.6009], ["Si", 0.167, 0.6679, 0.5589], ["Si", 0.3329, 0.0007, 0.559], ["Si", 0.1663, 0.1677, 0.5591], ["Si", 0.3336, 0.5014, 0.5587], ["Si", 0.5003, 0.8351, 0.5593], ["Si", 0.4999, 0.3338, 0.5587], ["Si", 0.6665, 0.6681, 0.5588], ["Si", 0.833, 0.0007, 0.559], ["Si", 0.6662, 0.1676, 0.5585], ["Si", 0.8335, 0.5007, 0.5586], ["Si", 0.9998, 0.8345, 0.5586], ["Si", 0.0007, 0.3349, 0.5587], ["C", 0.1667, 0.5, 0.5447], ["C", 0.3333, 0.8333, 0.5447], ["C", 0.1667, 1.0, 0.5447], ["C", 0.3333, 0.3333, 0.5447], ["C", 0.5, 0.6667, 0.5447], ["C", 0.5, 0.1667, 0.5447], ["C", 0.6667, 0.5, 0.5447], ["C", 0.8333, 0.8333, 0.5447], ["C", 0.6667, 1.0, 0.5447], ["C", 0.8333, 0.3333, 0.5447], ["C", 0.0, 0.6667, 0.5447], ["C", 0.0, 0.1667, 0.5447], ["Si", 0.1667, 0.5, 0.5022], ["Si", 0.3333, 0.8333, 0.5022], ["Si", 0.1667, 1.0, 0.5022], ["Si", 0.3333, 0.3333, 0.5022], ["Si", 0.5, 0.6667, 0.5022], ["Si", 0.5, 0.1667, 0.5022], ["Si", 0.6667, 0.5, 0.5022], ["Si", 0.8333, 0.8333, 0.5022], ["Si", 0.6667, 1.0, 0.5022], ["Si", 0.8333, 0.3333, 0.5022], ["Si", 0.0, 0.6667, 0.5022], ["Si", 0.0, 0.1667, 0.5022], ["C", 0.1667, 0.6667, 0.488], ["C", 0.3333, 0.0, 0.488], ["C", 0.1667, 0.1667, 0.488], ["C", 0.3333, 0.5, 0.488], ["C", 0.5, 0.8333, 0.488], ["C", 0.5, 0.3333, 0.488], ["C", 0.6667, 0.6667, 0.488], ["C", 0.8333, 0.0, 0.488], ["C", 0.6667, 0.1667, 0.488], ["C", 0.8333, 0.5, 0.488], ["C", 0.0, 0.8333, 0.488], ["C", 0.0, 0.3333, 0.488], ["Si", 0.1667, 0.6667, 0.4457], ["Si", 0.3333, 0.0, 0.4457], ["Si", 0.1667, 0.1667, 0.4457], ["Si", 0.3333, 0.5, 0.4457], ["Si", 0.5, 0.8333, 0.4457], ["Si", 0.5, 0.3333, 0.4457], ["Si", 0.6667, 0.6667, 0.4457], ["Si", 0.8333, 0.0, 0.4457], ["Si", 0.6667, 0.1667, 0.4457], ["Si", 0.8333, 0.5, 0.4457], ["Si", 0.0, 0.8333, 0.4457], ["Si", 0.0, 0.3333, 0.4457], ["C", 1.0, 0.5, 0.4317], ["C", 0.1667, 0.8333, 0.4317], ["C", 0.0, 0.0, 0.4317], ["C", 0.1667, 0.3333, 0.4317], ["C", 0.3333, 0.6667, 0.4317], ["C", 0.3333, 0.1667, 0.4317], ["C", 0.5, 0.5, 0.4317], ["C", 0.6667, 0.8333, 0.4317], ["C", 0.5, 1.0, 0.4317], ["C", 0.6667, 0.3333, 0.4317], ["C", 0.8333, 0.6667, 0.4317], ["C", 0.8333, 0.1667, 0.4317], ["Si", 1.0, 0.5, 0.3891], ["Si", 0.1667, 0.8333, 0.3891], ["Si", 0.0, 0.0, 0.3891], ["Si", 0.1667, 0.3333, 0.3891], ["Si", 0.3333, 0.6667, 0.3891], ["Si", 0.3333, 0.1667, 0.3891], ["Si", 0.5, 0.5, 0.3891], ["Si", 0.6667, 0.8333, 0.3891], ["Si", 0.5, 1.0, 0.3891], ["Si", 0.6667, 0.3333, 0.3891], ["Si", 0.8333, 0.6667, 0.3891], ["Si", 0.8333, 0.1667, 0.3891], ["C", 0.1667, 0.6667, 0.375], ["C", 0.3333, 0.0, 0.375], ["C", 0.1667, 0.1667, 0.375], ["C", 0.3333, 0.5, 0.375], ["C", 0.5, 0.8333, 0.375], ["C", 0.5, 0.3333, 0.375], ["C", 0.6667, 0.6667, 0.375], ["C", 0.8333, 0.0, 0.375], ["C", 0.6667, 0.1667, 0.375], ["C", 0.8333, 0.5, 0.375], ["C", 0.0, 0.8333, 0.375], ["C", 0.0, 0.3333, 0.375], ["H", 0.1667, 0.6667, 0.351], ["H", 0.3333, 0.0, 0.351], ["H", 0.1667, 0.1667, 0.351], ["H", 0.3333, 0.5, 0.351], ["H", 0.5, 0.8333, 0.351], ["H", 0.5, 0.3333, 0.351], ["H", 0.6667, 0.6667, 0.351], ["H", 0.8333, 0.0, 0.351], ["H", 0.6667, 0.1667, 0.351], ["H", 0.8333, 0.5, 0.351], ["H", 0.0, 0.8333, 0.351], ["H", 0.0, 0.3333, 0.351], ["Si", 0.0047, 0.5024, 0.999], ["Si", 0.1676, 0.8321, 0.0003], ["Si", 0.9979, 0.997, 0.0006], ["Si", 0.1632, 0.3271, 0.9995], ["Si", 0.3402, 0.6694, 0.9972], ["Si", 0.3325, 0.1652, 0.9987], ["Si", 0.5011, 0.4964, 0.9996], ["Si", 0.6671, 0.8315, 0.9993], ["Si", 0.4989, 0.9996, 0.0002], ["Si", 0.6684, 0.334, 0.9994], ["Si", 0.8365, 0.6665, 0.0016], ["Si", 0.8324, 0.1653, 0.0003], ["C", 0.1722, 0.6666, 0.0133], ["C", 0.3327, 0.0003, 0.0139], ["C", 0.1659, 0.1638, 0.0142], ["C", 0.3333, 0.4985, 0.0119], ["C", 0.5017, 0.833, 0.0136], ["C", 0.501, 0.3314, 0.0135], ["C", 0.6669, 0.6646, 0.0139], ["C", 0.832, 0.9987, 0.0143], ["C", 0.667, 0.1677, 0.0136], ["C", 0.8355, 0.4991, 0.0139], ["C", 0.0009, 0.8328, 0.0146], ["C", 0.0003, 0.3332, 0.0135], ["Si", 0.1683, 0.6666, 0.056], ["Si", 0.333, 0.0002, 0.0563], ["Si", 0.1666, 0.1661, 0.0564], ["Si", 0.3331, 0.5001, 0.0557], ["Si", 0.4999, 0.833, 0.0561], ["Si", 0.5002, 0.3329, 0.0562], ["Si", 0.6665, 0.6663, 0.0565], ["Si", 0.8328, 0.9998, 0.0565], ["Si", 0.6667, 0.1671, 0.0563], ["Si", 0.8336, 0.4996, 0.0565], ["Si", 0.0003, 0.8335, 0.0568], ["Si", 0.0003, 0.3335, 0.0562], ["C", 0.1667, 0.5, 0.0705], ["C", 0.3333, 0.8333, 0.0705], ["C", 0.1667, 1.0, 0.0705], ["C", 0.3333, 0.3333, 0.0705], ["C", 0.5, 0.6667, 0.0705], ["C", 0.5, 0.1667, 0.0705], ["C", 0.6667, 0.5, 0.0705], ["C", 0.8333, 0.8333, 0.0705], ["C", 0.6667, 1.0, 0.0705], ["C", 0.8333, 0.3333, 0.0705], ["C", 0.0, 0.6667, 0.0705], ["C", 0.0, 0.1667, 0.0705], ["Si", 0.1667, 0.5, 0.1131], ["Si", 0.3333, 0.8333, 0.1131], ["Si", 0.1667, 1.0, 0.1131], ["Si", 0.3333, 0.3333, 0.1131], ["Si", 0.5, 0.6667, 0.1131], ["Si", 0.5, 0.1667, 0.1131], ["Si", 0.6667, 0.5, 0.1131], ["Si", 0.8333, 0.8333, 0.1131], ["Si", 0.6667, 1.0, 0.1131], ["Si", 0.8333, 0.3333, 0.1131], ["Si", 0.0, 0.6667, 0.1131], ["Si", 0.0, 0.1667, 0.1131], ["C", 0.1667, 0.6667, 0.1272], ["C", 0.3333, 0.0, 0.1272], ["C", 0.1667, 0.1667, 0.1272], ["C", 0.3333, 0.5, 0.1272], ["C", 0.5, 0.8333, 0.1272], ["C", 0.5, 0.3333, 0.1272], ["C", 0.6667, 0.6667, 0.1272], ["C", 0.8333, 0.0, 0.1272], ["C", 0.6667, 0.1667, 0.1272], ["C", 0.8333, 0.5, 0.1272], ["C", 0.0, 0.8333, 0.1272], ["C", 0.0, 0.3333, 0.1272], ["Si", 0.1667, 0.6667, 0.1696], ["Si", 0.3333, 0.0, 0.1696], ["Si", 0.1667, 0.1667, 0.1696], ["Si", 0.3333, 0.5, 0.1696], ["Si", 0.5, 0.8333, 0.1696], ["Si", 0.5, 0.3333, 0.1696], ["Si", 0.6667, 0.6667, 0.1696], ["Si", 0.8333, 0.0, 0.1696], ["Si", 0.6667, 0.1667, 0.1696], ["Si", 0.8333, 0.5, 0.1696], ["Si", 0.0, 0.8333, 0.1696], ["Si", 0.0, 0.3333, 0.1696], ["C", 1.0, 0.5, 0.1836], ["C", 0.1667, 0.8333, 0.1836], ["C", 0.0, 0.0, 0.1836], ["C", 0.1667, 0.3333, 0.1836], ["C", 0.3333, 0.6667, 0.1836], ["C", 0.3333, 0.1667, 0.1836], ["C", 0.5, 0.5, 0.1836], ["C", 0.6667, 0.8333, 0.1836], ["C", 0.5, 1.0, 0.1836], ["C", 0.6667, 0.3333, 0.1836], ["C", 0.8333, 0.6667, 0.1836], ["C", 0.8333, 0.1667, 0.1836], ["Si", 1.0, 0.5, 0.2261], ["Si", 0.1667, 0.8333, 0.2261], ["Si", 0.0, 0.0, 0.2261], ["Si", 0.1667, 0.3333, 0.2261], ["Si", 0.3333, 0.6667, 0.2261], ["Si", 0.3333, 0.1667, 0.2261], ["Si", 0.5, 0.5, 0.2261], ["Si", 0.6667, 0.8333, 0.2261], ["Si", 0.5, 1.0, 0.2261], ["Si", 0.6667, 0.3333, 0.2261], ["Si", 0.8333, 0.6667, 0.2261], ["Si", 0.8333, 0.1667, 0.2261], ["C", 0.1667, 0.6667, 0.2403], ["C", 0.3333, 0.0, 0.2403], ["C", 0.1667, 0.1667, 0.2403], ["C", 0.3333, 0.5, 0.2403], ["C", 0.5, 0.8333, 0.2403], ["C", 0.5, 0.3333, 0.2403], ["C", 0.6667, 0.6667, 0.2403], ["C", 0.8333, 0.0, 0.2403], ["C", 0.6667, 0.1667, 0.2403], ["C", 0.8333, 0.5, 0.2403], ["C", 0.0, 0.8333, 0.2403], ["C", 0.0, 0.3333, 0.2403], ["H", 0.1667, 0.6667, 0.2643], ["H", 0.3333, 0.0, 0.2643], ["H", 0.1667, 0.1667, 0.2643], ["H", 0.3333, 0.5, 0.2643], ["H", 0.5, 0.8333, 0.2643], ["H", 0.5, 0.3333, 0.2643], ["H", 0.6667, 0.6667, 0.2643], ["H", 0.8333, 0.0, 0.2643], ["H", 0.6667, 0.1667, 0.2643], ["H", 0.8333, 0.5, 0.2643], ["H", 0.0, 0.8333, 0.2643], ["H", 0.0, 0.3333, 0.2643], ["O", 0.8291, 0.6704, 0.6512], ["O", 0.141, 0.6801, 0.7026], ["O", 0.2888, 0.8449, 0.9127], ["O", 0.5074, 0.3592, 0.6965], ["O", 0.8353, 0.1669, 0.9633], ["O", 0.7768, 0.8234, 0.8659], ["Ga", 0.5891, 0.3029, 0.8712], ["O", 0.2532, 0.2826, 0.857], ["O", 0.8476, 0.9719, 0.9146], ["O", 0.9789, 0.9872, 0.9637], ["Ga", 0.3467, 0.4361, 0.8296], ["O", 0.9562, 0.1084, 0.7994], ["Ga", 0.1604, 0.0255, 0.6792], ["O", 0.8356, 0.5321, 0.6982], ["O", 0.1159, 0.5587, 0.8974], ["Ga", 0.1409, 0.2198, 0.7789], ["Ga", 0.3371, 0.366, 0.6805], ["O", 0.5025, 0.0357, 0.6519], ["Ga", 0.3573, 0.0226, 0.8924], ["Zr", 0.9102, 0.9012, 0.7804], ["Zr", 0.7534, 0.6638, 0.8371], ["O", 0.1189, 0.0449, 0.7615], ["O", 0.5448, 0.5284, 0.8239], ["O", 0.4883, 0.8536, 0.7063], ["O", 0.6363, 0.0506, 0.9146], ["O", 0.0069, 0.5191, 0.6523], ["O", 0.2937, 0.8667, 0.7521], ["O", 0.5867, 0.5127, 0.7549], ["O", 0.7877, 0.9036, 0.7436], ["Ga", 0.8985, 0.1732, 0.8322], ["O", 0.3315, 0.4425, 0.9144], ["O", 0.6666, 0.6422, 0.9195], ["O", 0.3308, 0.1787, 0.6521], ["O", 0.4908, 0.1945, 0.8376], ["O", 0.4523, 0.1877, 0.7583], ["O", 0.7179, 0.7549, 0.7976], ["Zr", 0.6947, 0.9587, 0.882], ["Ga", 0.2903, 0.1445, 0.8346], ["Ga", 0.4828, 0.6144, 0.932], ["O", 0.0223, 0.3918, 0.7015], ["O", 0.1569, 0.819, 0.9642], ["O", 0.3184, 0.0233, 0.6982], ["Ga", 0.4874, 0.1667, 0.6779], ["O", 0.4978, 0.0056, 0.9641], ["Zr", 0.4973, 0.0122, 0.821], ["O", 0.3676, 0.6843, 0.9593], ["O", 0.2967, 0.5407, 0.8578], ["O", 0.6571, 0.6934, 0.6965], ["Ga", 0.7018, 0.5122, 0.94], ["Ga", 0.3122, 0.673, 0.7853], ["O", 0.8162, 0.4203, 0.7535], ["Ga", 0.5373, 0.6008, 0.7829], ["Zr", 0.6064, 0.3542, 0.7403], ["Zr", 0.0952, 0.7575, 0.8135], ["O", 0.9495, 0.1138, 0.8667], ["O", 0.8929, 0.5814, 0.8259], ["Ga", 0.4604, 0.8726, 0.9357], ["Ga", 0.9954, 0.6948, 0.6768], ["O", 0.9788, 0.8075, 0.9121], ["O", 0.7102, 0.4969, 0.8665], ["Ga", 0.6676, 0.5335, 0.6782], ["Zr", 0.7737, 0.2638, 0.9266], ["O", 0.9741, 0.7479, 0.7691], ["Ga", 0.1764, 0.5289, 0.6776], ["Zr", 0.614, 0.9304, 0.7463], ["Zr", 0.9164, 0.491, 0.8665], ["Zr", 0.991, 0.5963, 0.7463], ["Ga", 0.0444, 0.2356, 0.7161], ["O", 0.4852, 0.7394, 0.7635], ["O", 0.1306, 0.162, 0.9116], ["O", 0.8494, 0.4989, 0.9157], ["O", 0.1148, 0.7113, 0.8564], ["O", 0.2918, 0.2609, 0.8032], ["O", 0.8432, 0.6694, 0.964], ["O", 0.3365, 0.6806, 0.6525], ["O", 0.3321, 0.1707, 0.9622], ["O", 0.6661, 0.8468, 0.6534], ["O", 0.8325, 0.1984, 0.6498], ["Ga", 0.2931, 0.2821, 0.9378], ["O", 0.9764, 0.8598, 0.8241], ["O", 0.5029, 0.5067, 0.6514], ["O", 0.495, 0.7667, 0.9043], ["O", 0.1504, 0.3016, 0.9628], ["O", 0.6716, 0.3475, 0.6519], ["O", 0.3384, 0.5313, 0.697], ["O", 0.3333, 0.5172, 0.7933], ["O", 0.466, 0.2133, 0.9028], ["O", 0.6788, 0.345, 0.9613], ["O", 0.7508, 0.2816, 0.8796], ["O", 0.146, 0.8418, 0.6519], ["Zr", 0.1414, 0.3507, 0.8846], ["O", 0.1175, 0.6125, 0.7817], ["Ga", 0.2828, 0.0269, 0.7652], ["Zr", 0.8312, 0.9004, 0.6899], ["O", 0.9945, 0.0035, 0.6527], ["O", 0.6997, 0.0499, 0.8394], ["O", 0.4512, 0.9439, 0.8664], ["O", 0.5965, 0.0323, 0.7812], ["O", 0.0077, 0.5135, 0.9625], ["Ga", 0.3134, 0.8569, 0.7114], ["Ga", 0.4943, 0.7069, 0.6816], ["Ga", 0.8224, 0.8166, 0.9398], ["O", 0.1814, 0.1984, 0.6979], ["O", 0.2757, 0.9862, 0.8075], ["O", 0.6665, 0.8193, 0.9625], ["O", 0.342, 0.7866, 0.8196], ["O", 0.6402, 0.2099, 0.7061], ["O", 0.9605, 0.2795, 0.9141], ["Ga", 0.9798, 0.143, 0.9405], ["O", 0.184, 0.3683, 0.6519], ["O", 0.1033, 0.3172, 0.752], ["Zr", 0.824, 0.3162, 0.6827], ["O", 0.5034, 0.4861, 0.9622], ["Zr", 0.2986, 0.7177, 0.8716], ["Zr", 0.0606, 0.6768, 0.9314], ["Zr", 0.003, 0.9637, 0.882], ["O", 0.9942, 0.3652, 0.8467], ["O", 0.2085, 0.011, 0.8675], ["O", 0.9958, 0.859, 0.6984], ["O", 0.8601, 0.0952, 0.7027]]}, "structure_after_r2scan": {"lattice_angstrom": [[9.228, 5.328, 0.0], [-9.228, 5.328, 0.0], [0.0, 0.0, 44.54]], "sites_fractional": [["Si", 0.002, 0.5035, 0.6148], ["Si", 0.1647, 0.8363, 0.6153], ["Si", 0.9987, 0.0017, 0.6158], ["Si", 0.1689, 0.3391, 0.6156], ["Si", 0.3355, 0.6713, 0.6155], ["Si", 0.3328, 0.1687, 0.6149], ["Si", 0.5003, 0.5018, 0.6146], ["Si", 0.6664, 0.8371, 0.6164], ["Si", 0.5008, 0.0072, 0.6162], ["Si", 0.6687, 0.3363, 0.6147], ["Si", 0.8329, 0.669, 0.6145], ["Si", 0.8335, 0.1717, 0.6144], ["C", 0.1681, 0.6703, 0.6017], ["C", 0.3318, 0.0019, 0.6014], ["C", 0.1661, 0.1695, 0.6021], ["C", 0.3353, 0.5042, 0.601], ["C", 0.501, 0.8383, 0.6023], ["C", 0.5005, 0.3349, 0.6013], ["C", 0.6665, 0.6696, 0.6015], ["C", 0.8331, 0.0027, 0.602], ["C", 0.667, 0.1702, 0.6005], ["C", 0.8349, 0.503, 0.6011], ["C", 0.9987, 0.8356, 0.6009], ["C", 0.0024, 0.3375, 0.6011], ["Si", 0.167, 0.6673, 0.5589], ["Si", 0.3329, 0.0001, 0.559], ["Si", 0.1663, 0.167, 0.5591], ["Si", 0.3337, 0.5007, 0.5588], ["Si", 0.5003, 0.8343, 0.5593], ["Si", 0.5, 0.3332, 0.5587], ["Si", 0.6665, 0.6673, 0.5589], ["Si", 0.833, 0.0001, 0.5591], ["Si", 0.6664, 0.1671, 0.5586], ["Si", 0.8337, 0.5002, 0.5586], ["Si", 0.9997, 0.8337, 0.5587], ["Si", 0.0006, 0.3342, 0.5588], ["C", 0.1667, 0.5, 0.5447], ["C", 0.3333, 0.8333, 0.5447], ["C", 0.1667, 1.0, 0.5447], ["C", 0.3333, 0.3333, 0.5447], ["C", 0.5, 0.6667, 0.5447], ["C", 0.5, 0.1667, 0.5447], ["C", 0.6667, 0.5, 0.5447], ["C", 0.8333, 0.8333, 0.5447], ["C", 0.6667, 1.0, 0.5447], ["C", 0.8333, 0.3333, 0.5447], ["C", 0.0, 0.6667, 0.5447], ["C", 0.0, 0.1667, 0.5447], ["Si", 0.1667, 0.5, 0.5022], ["Si", 0.3333, 0.8333, 0.5022], ["Si", 0.1667, 1.0, 0.5022], ["Si", 0.3333, 0.3333, 0.5022], ["Si", 0.5, 0.6667, 0.5022], ["Si", 0.5, 0.1667, 0.5022], ["Si", 0.6667, 0.5, 0.5022], ["Si", 0.8333, 0.8333, 0.5022], ["Si", 0.6667, 1.0, 0.5022], ["Si", 0.8333, 0.3333, 0.5022], ["Si", 0.0, 0.6667, 0.5022], ["Si", 0.0, 0.1667, 0.5022], ["C", 0.1667, 0.6667, 0.488], ["C", 0.3333, 0.0, 0.488], ["C", 0.1667, 0.1667, 0.488], ["C", 0.3333, 0.5, 0.488], ["C", 0.5, 0.8333, 0.488], ["C", 0.5, 0.3333, 0.488], ["C", 0.6667, 0.6667, 0.488], ["C", 0.8333, 0.0, 0.488], ["C", 0.6667, 0.1667, 0.488], ["C", 0.8333, 0.5, 0.488], ["C", 0.0, 0.8333, 0.488], ["C", 0.0, 0.3333, 0.488], ["Si", 0.1667, 0.6667, 0.4457], ["Si", 0.3333, 0.0, 0.4457], ["Si", 0.1667, 0.1667, 0.4457], ["Si", 0.3333, 0.5, 0.4457], ["Si", 0.5, 0.8333, 0.4457], ["Si", 0.5, 0.3333, 0.4457], ["Si", 0.6667, 0.6667, 0.4457], ["Si", 0.8333, 0.0, 0.4457], ["Si", 0.6667, 0.1667, 0.4457], ["Si", 0.8333, 0.5, 0.4457], ["Si", 0.0, 0.8333, 0.4457], ["Si", 0.0, 0.3333, 0.4457], ["C", 1.0, 0.5, 0.4317], ["C", 0.1667, 0.8333, 0.4317], ["C", 0.0, 0.0, 0.4317], ["C", 0.1667, 0.3333, 0.4317], ["C", 0.3333, 0.6667, 0.4317], ["C", 0.3333, 0.1667, 0.4317], ["C", 0.5, 0.5, 0.4317], ["C", 0.6667, 0.8333, 0.4317], ["C", 0.5, 1.0, 0.4317], ["C", 0.6667, 0.3333, 0.4317], ["C", 0.8333, 0.6667, 0.4317], ["C", 0.8333, 0.1667, 0.4317], ["Si", 1.0, 0.5, 0.3891], ["Si", 0.1667, 0.8333, 0.3891], ["Si", 0.0, 0.0, 0.3891], ["Si", 0.1667, 0.3333, 0.3891], ["Si", 0.3333, 0.6667, 0.3891], ["Si", 0.3333, 0.1667, 0.3891], ["Si", 0.5, 0.5, 0.3891], ["Si", 0.6667, 0.8333, 0.3891], ["Si", 0.5, 1.0, 0.3891], ["Si", 0.6667, 0.3333, 0.3891], ["Si", 0.8333, 0.6667, 0.3891], ["Si", 0.8333, 0.1667, 0.3891], ["C", 0.1667, 0.6667, 0.375], ["C", 0.3333, 0.0, 0.375], ["C", 0.1667, 0.1667, 0.375], ["C", 0.3333, 0.5, 0.375], ["C", 0.5, 0.8333, 0.375], ["C", 0.5, 0.3333, 0.375], ["C", 0.6667, 0.6667, 0.375], ["C", 0.8333, 0.0, 0.375], ["C", 0.6667, 0.1667, 0.375], ["C", 0.8333, 0.5, 0.375], ["C", 0.0, 0.8333, 0.375], ["C", 0.0, 0.3333, 0.375], ["H", 0.1667, 0.6667, 0.351], ["H", 0.3333, 0.0, 0.351], ["H", 0.1667, 0.1667, 0.351], ["H", 0.3333, 0.5, 0.351], ["H", 0.5, 0.8333, 0.351], ["H", 0.5, 0.3333, 0.351], ["H", 0.6667, 0.6667, 0.351], ["H", 0.8333, 0.0, 0.351], ["H", 0.6667, 0.1667, 0.351], ["H", 0.8333, 0.5, 0.351], ["H", 0.0, 0.8333, 0.351], ["H", 0.0, 0.3333, 0.351], ["Si", 0.0045, 0.5002, 0.0001], ["Si", 0.1662, 0.829, 0.0001], ["Si", 0.9956, 0.993, 0.0016], ["Si", 0.1615, 0.3239, 0.9998], ["Si", 0.3332, 0.666, 0.9984], ["Si", 0.3325, 0.161, 0.9996], ["Si", 0.495, 0.494, 0.9992], ["Si", 0.6626, 0.8286, 0.0004], ["Si", 0.4996, 0.9971, 0.9992], ["Si", 0.6681, 0.3318, 0.9988], ["Si", 0.835, 0.6634, 0.0023], ["Si", 0.831, 0.1627, 0.0003], ["C", 0.1688, 0.665, 0.0146], ["C", 0.3332, 0.9966, 0.0137], ["C", 0.1651, 0.1607, 0.0143], ["C", 0.3292, 0.4958, 0.0126], ["C", 0.4987, 0.8304, 0.014], ["C", 0.5005, 0.3305, 0.0131], ["C", 0.6645, 0.662, 0.0136], ["C", 0.8298, 0.9961, 0.0146], ["C", 0.6657, 0.1655, 0.0133], ["C", 0.8339, 0.4963, 0.014], ["C", 1.0, 0.8301, 0.015], ["C", 0.9986, 0.3298, 0.0137], ["Si", 0.1676, 0.6665, 0.0564], ["Si", 0.3333, 0.9992, 0.0561], ["Si", 0.1665, 0.1655, 0.0565], ["Si", 0.3321, 0.4994, 0.0558], ["Si", 0.4994, 0.8327, 0.0563], ["Si", 0.5004, 0.3329, 0.056], ["Si", 0.6657, 0.6656, 0.0564], ["Si", 0.8323, 0.9994, 0.0567], ["Si", 0.6663, 0.1667, 0.0561], ["Si", 0.8332, 0.4989, 0.0565], ["Si", 0.0005, 0.833, 0.057], ["Si", 0.0, 0.3329, 0.0563], ["C", 0.1667, 0.5, 0.0705], ["C", 0.3333, 0.8333, 0.0705], ["C", 0.1667, 1.0, 0.0705], ["C", 0.3333, 0.3333, 0.0705], ["C", 0.5, 0.6667, 0.0705], ["C", 0.5, 0.1667, 0.0705], ["C", 0.6667, 0.5, 0.0705], ["C", 0.8333, 0.8333, 0.0705], ["C", 0.6667, 1.0, 0.0705], ["C", 0.8333, 0.3333, 0.0705], ["C", 0.0, 0.6667, 0.0705], ["C", 0.0, 0.1667, 0.0705], ["Si", 0.1667, 0.5, 0.1131], ["Si", 0.3333, 0.8333, 0.1131], ["Si", 0.1667, 1.0, 0.1131], ["Si", 0.3333, 0.3333, 0.1131], ["Si", 0.5, 0.6667, 0.1131], ["Si", 0.5, 0.1667, 0.1131], ["Si", 0.6667, 0.5, 0.1131], ["Si", 0.8333, 0.8333, 0.1131], ["Si", 0.6667, 1.0, 0.1131], ["Si", 0.8333, 0.3333, 0.1131], ["Si", 0.0, 0.6667, 0.1131], ["Si", 0.0, 0.1667, 0.1131], ["C", 0.1667, 0.6667, 0.1272], ["C", 0.3333, 0.0, 0.1272], ["C", 0.1667, 0.1667, 0.1272], ["C", 0.3333, 0.5, 0.1272], ["C", 0.5, 0.8333, 0.1272], ["C", 0.5, 0.3333, 0.1272], ["C", 0.6667, 0.6667, 0.1272], ["C", 0.8333, 0.0, 0.1272], ["C", 0.6667, 0.1667, 0.1272], ["C", 0.8333, 0.5, 0.1272], ["C", 0.0, 0.8333, 0.1272], ["C", 0.0, 0.3333, 0.1272], ["Si", 0.1667, 0.6667, 0.1696], ["Si", 0.3333, 0.0, 0.1696], ["Si", 0.1667, 0.1667, 0.1696], ["Si", 0.3333, 0.5, 0.1696], ["Si", 0.5, 0.8333, 0.1696], ["Si", 0.5, 0.3333, 0.1696], ["Si", 0.6667, 0.6667, 0.1696], ["Si", 0.8333, 0.0, 0.1696], ["Si", 0.6667, 0.1667, 0.1696], ["Si", 0.8333, 0.5, 0.1696], ["Si", 0.0, 0.8333, 0.1696], ["Si", 0.0, 0.3333, 0.1696], ["C", 1.0, 0.5, 0.1836], ["C", 0.1667, 0.8333, 0.1836], ["C", 0.0, 0.0, 0.1836], ["C", 0.1667, 0.3333, 0.1836], ["C", 0.3333, 0.6667, 0.1836], ["C", 0.3333, 0.1667, 0.1836], ["C", 0.5, 0.5, 0.1836], ["C", 0.6667, 0.8333, 0.1836], ["C", 0.5, 1.0, 0.1836], ["C", 0.6667, 0.3333, 0.1836], ["C", 0.8333, 0.6667, 0.1836], ["C", 0.8333, 0.1667, 0.1836], ["Si", 1.0, 0.5, 0.2261], ["Si", 0.1667, 0.8333, 0.2261], ["Si", 0.0, 0.0, 0.2261], ["Si", 0.1667, 0.3333, 0.2261], ["Si", 0.3333, 0.6667, 0.2261], ["Si", 0.3333, 0.1667, 0.2261], ["Si", 0.5, 0.5, 0.2261], ["Si", 0.6667, 0.8333, 0.2261], ["Si", 0.5, 1.0, 0.2261], ["Si", 0.6667, 0.3333, 0.2261], ["Si", 0.8333, 0.6667, 0.2261], ["Si", 0.8333, 0.1667, 0.2261], ["C", 0.1667, 0.6667, 0.2403], ["C", 0.3333, 0.0, 0.2403], ["C", 0.1667, 0.1667, 0.2403], ["C", 0.3333, 0.5, 0.2403], ["C", 0.5, 0.8333, 0.2403], ["C", 0.5, 0.3333, 0.2403], ["C", 0.6667, 0.6667, 0.2403], ["C", 0.8333, 0.0, 0.2403], ["C", 0.6667, 0.1667, 0.2403], ["C", 0.8333, 0.5, 0.2403], ["C", 0.0, 0.8333, 0.2403], ["C", 0.0, 0.3333, 0.2403], ["H", 0.1667, 0.6667, 0.2643], ["H", 0.3333, 0.0, 0.2643], ["H", 0.1667, 0.1667, 0.2643], ["H", 0.3333, 0.5, 0.2643], ["H", 0.5, 0.8333, 0.2643], ["H", 0.5, 0.3333, 0.2643], ["H", 0.6667, 0.6667, 0.2643], ["H", 0.8333, 0.0, 0.2643], ["H", 0.6667, 0.1667, 0.2643], ["H", 0.8333, 0.5, 0.2643], ["H", 0.0, 0.8333, 0.2643], ["H", 0.0, 0.3333, 0.2643], ["O", 0.8309, 0.6636, 0.6519], ["O", 0.1451, 0.666, 0.7021], ["O", 0.3114, 0.8194, 0.9127], ["O", 0.5081, 0.3441, 0.697], ["O", 0.8333, 0.1579, 0.9632], ["O", 0.78, 0.7893, 0.8662], ["Ga", 0.6062, 0.2762, 0.869], ["O", 0.2515, 0.2425, 0.8571], ["O", 0.8563, 0.941, 0.9145], ["O", 0.9708, 0.9753, 0.9648], ["Ga", 0.3541, 0.3979, 0.8297], ["O", 0.9687, 0.0762, 0.7994], ["Ga", 0.1637, 0.0116, 0.6791], ["O", 0.8405, 0.5206, 0.6985], ["O", 0.1345, 0.527, 0.8966], ["Ga", 0.1498, 0.1892, 0.7783], ["Ga", 0.3371, 0.3502, 0.6803], ["O", 0.5028, 0.0258, 0.652], ["Ga", 0.3856, 0.9939, 0.8921], ["Zr", 0.9173, 0.8689, 0.7799], ["Zr", 0.7633, 0.6341, 0.8377], ["O", 0.1281, 0.0139, 0.7618], ["O", 0.5536, 0.494, 0.8245], ["O", 0.4913, 0.8325, 0.7063], ["O", 0.6462, 0.0079, 0.9143], ["O", 0.0069, 0.5099, 0.6526], ["O", 0.3044, 0.8454, 0.7514], ["O", 0.5979, 0.488, 0.7556], ["O", 0.7938, 0.8741, 0.7449], ["Ga", 0.9117, 0.1453, 0.8312], ["O", 0.3341, 0.4052, 0.9117], ["O", 0.6812, 0.6205, 0.9204], ["O", 0.3319, 0.1713, 0.6525], ["O", 0.4965, 0.1595, 0.8379], ["O", 0.4661, 0.1631, 0.761], ["O", 0.7255, 0.7251, 0.7987], ["Zr", 0.7137, 0.9334, 0.8793], ["Ga", 0.2954, 0.1075, 0.8349], ["Ga", 0.4898, 0.5719, 0.9259], ["O", 0.0227, 0.3774, 0.7028], ["O", 0.1581, 0.8156, 0.9639], ["O", 0.3226, 0.0105, 0.6988], ["Ga", 0.488, 0.1553, 0.6775], ["O", 0.5112, 0.9991, 0.9628], ["Zr", 0.5061, 0.9775, 0.8198], ["O", 0.3433, 0.6793, 0.9612], ["O", 0.31, 0.507, 0.8574], ["O", 0.6587, 0.6776, 0.6968], ["Ga", 0.7496, 0.5098, 0.9372], ["Ga", 0.3175, 0.6348, 0.7851], ["O", 0.822, 0.392, 0.7523], ["Ga", 0.5457, 0.5715, 0.7838], ["Zr", 0.611, 0.3277, 0.7404], ["Zr", 0.0996, 0.7218, 0.813], ["O", 0.9501, 0.0769, 0.8665], ["O", 0.9017, 0.5471, 0.827], ["Ga", 0.4846, 0.8459, 0.9387], ["Ga", 0.9995, 0.6837, 0.6765], ["O", 0.007, 0.7768, 0.9093], ["O", 0.7203, 0.4717, 0.8684], ["Ga", 0.6684, 0.5182, 0.6783], ["Zr", 0.7501, 0.2209, 0.9252], ["O", 0.9778, 0.7136, 0.7686], ["Ga", 0.178, 0.5139, 0.6775], ["Zr", 0.6184, 0.8956, 0.7459], ["Zr", 0.9339, 0.4651, 0.8677], ["Zr", 0.9979, 0.5668, 0.7447], ["Ga", 0.0417, 0.2157, 0.7163], ["O", 0.4909, 0.7053, 0.7638], ["O", 0.1302, 0.1357, 0.9133], ["O", 0.8755, 0.4765, 0.9149], ["O", 0.1319, 0.6806, 0.8553], ["O", 0.2973, 0.2246, 0.8035], ["O", 0.843, 0.6668, 0.9648], ["O", 0.3362, 0.6693, 0.6528], ["O", 0.3334, 0.158, 0.9631], ["O", 0.6652, 0.8332, 0.6535], ["O", 0.8345, 0.1888, 0.6505], ["Ga", 0.2865, 0.2658, 0.9406], ["O", 0.9843, 0.8244, 0.824], ["O", 0.5024, 0.4984, 0.652], ["O", 0.4992, 0.728, 0.9052], ["O", 0.1463, 0.2912, 0.9629], ["O", 0.674, 0.3438, 0.6522], ["O", 0.339, 0.5155, 0.6972], ["O", 0.3401, 0.4808, 0.7937], ["O", 0.5157, 0.1793, 0.9043], ["O", 0.6854, 0.3397, 0.9606], ["O", 0.7659, 0.254, 0.8775], ["O", 0.1495, 0.836, 0.6522], ["Zr", 0.1402, 0.3165, 0.8838], ["O", 0.1266, 0.5836, 0.7803], ["Ga", 0.2939, 0.0015, 0.7659], ["Zr", 0.8346, 0.8817, 0.6886], ["O", 0.9965, 0.994, 0.6528], ["O", 0.7126, 0.0248, 0.8374], ["O", 0.4722, 0.9106, 0.8656], ["O", 0.6056, 1.0, 0.7805], ["O", 0.0167, 0.5126, 0.9639], ["Ga", 0.3204, 0.8425, 0.7106], ["Ga", 0.496, 0.6888, 0.6804], ["Ga", 0.805, 0.8007, 0.9434], ["O", 0.1822, 0.1832, 0.6982], ["O", 0.2823, 0.9506, 0.8083], ["O", 0.6541, 0.8158, 0.963], ["O", 0.3597, 0.7537, 0.819], ["O", 0.6436, 0.1975, 0.7048], ["O", 0.9519, 0.2472, 0.9128], ["Ga", 0.9757, 0.1263, 0.9404], ["O", 0.1818, 0.3569, 0.6523], ["O", 0.1053, 0.2877, 0.7527], ["Zr", 0.8269, 0.3104, 0.6822], ["O", 0.4793, 0.4769, 0.9624], ["Zr", 0.3145, 0.6845, 0.8709], ["Zr", 0.1002, 0.668, 0.9319], ["Zr", 0.023, 0.9388, 0.8851], ["O", 0.0097, 0.3356, 0.8468], ["O", 0.2311, 0.9889, 0.8705], ["O", 0.0005, 0.8452, 0.6984], ["O", 0.8589, 0.0684, 0.7044]]}, "definitions": "The barrier for holes is the channel's valence edge less the insulator's, and that for electrons is the insulator's conduction edge less the channel's. By our own rule, the glass's valence edge passes over one filled level for every 20 anions, which in oxides usually puts it 0.2 to 0.7 eV under the highest, and with nitrogen can put it further. Its conduction edge passes over up to as many empty levels that are spread over fewer than ten atoms.", "run_times": ["r²SCAN and HSE06 on the channel's crystal (8 atoms): 8 s on 16 vCPUs (Intel Xeon).", "melt, quench and vibrations of the glass with PET-MAD, 6 runs (108 atoms): 845 to 2,530 s each on 4 vCPUs (AMD EPYC, Intel Xeon).", "r²SCAN relaxation of the glass in the DFT code, 6 runs (108 atoms): 100 to 278 s each on 16 vCPUs (AMD EPYC, Intel Xeon).", "levels of the glass in the DFT code, once with HSE06 and twice with dielectric-dependent PBE0, 6 runs (108 atoms): 224 to 487 s each on 16 vCPUs (AMD EPYC, Intel Xeon).", "melt and quench of the insulator on the channel with PET-MAD, 10 runs (288 atoms): 808 to 1,857 s each on 16 vCPUs (AMD EPYC, Intel Xeon).", "r²SCAN relaxation of the stack in the DFT code, 10 runs (384 atoms): 183 to 539 s each on 16 vCPUs (AMD EPYC, Intel Xeon)."]}